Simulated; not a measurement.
{"formula": "CoSb2S2O4F12", "space_group": "P-1", "property": "band gap and magnetic moments under pressure", "method": {"name": "r²SCAN+U+rVV10 (U = 2.3 eV on Co), from cells of slightly less and more volume with the shape and atoms relaxed, at 0 K", "program": "dft", "known_error": "In our tests of r²SCAN on nine mostly stiff crystals without moments, the gap's dE/d ln V was on average 1.0 eV from the measured one and its dE/dP 7 meV per GPa, though a soft crystal's error per GPa can be many times that, and those tests say nothing of a magnet's slopes."}, "notes": ["Its molecules, chains or layers are only weakly bound to one another, so the modulus, and any slope per GPa, is rough.", "The slopes leave out spin–orbit coupling, which can change them.", "The remaining notes are on the crystal's structure and ground state.", "In our tests on five chlorides and bromides, the gap in r²SCAN with a U was up to 1.5 eV too narrow. We have tested no fluoride, whose gap may be several eV too narrow.", "r²SCAN+U+rVV10 can choose the wrong magnetic order, or give one to a crystal that really has none."], "caution": "Some of these results are doubtful; see the notes after them.", "values": {"gap_slope_with_pressure_meV_per_GPa": -19.8, "gap_slope_with_log_volume_eV": 0.31, "least_direct_gap_slope_with_log_volume_eV": 0.28, "log_moment_slope_with_log_volume": -0.01, "hydrostatic_bulk_modulus_GPa": 15.9}, "structure": {"cell": {"a": 4.913, "b": 7.674, "c": 8.28, "alpha": 97.97, "beta": 90.69, "gamma": 97.92}, "sites": [["Co", "1a", 0, 0, 0], ["Sb", "2i", 0.4656, 0.7628, 0.2372], ["S", "2i", -0.0267, 0.6782, 0.7018], ["O", "2i", 0.1055, 0.7928, 0.8458], ["O", "2i", 0.2958, 0.2891, 0.342], ["F", "2i", 0.1957, 0.9132, 0.1896], ["F", "2i", 0.2639, 0.7022, 0.417], ["F", "2i", 0.2575, 0.5743, 0.1], ["F", "2i", 0.2641, 0.3805, 0.734], ["F", "2i", 0.3274, 0.0396, 0.6395], ["F", "2i", 0.3522, 0.1632, 0.9553]], "relaxed_in": "r²SCAN+U+rVV10 (U = 2.3 eV on Co)", "starting_structure": "a measured one from the Crystallography Open Database"}, "ground_state": {"method": "r²SCAN+U+rVV10", "program": "dft", "energy_above_hull_meV_per_atom": 20, "band_gap_eV": 3.41, "band_gap_with_spin_orbit_eV": 3.4, "magnetic_order": "ferromagnetic", "kind_of_order_is_decided_in_this_method": false}, "notes_on_the_results": {"notes": ["With 2% less and more volume (steps of 0.02 in ln V), and the shape and atoms relaxed, in the same magnetic order, the pressure changes by +0.35 and −0.29 GPa, which is a bulk modulus of 15.9 GPa. Each 1% of volume changes a by 0.23%, b by 0.15% and c by 0.56%, and the angles too.", "The r²SCAN+U+rVV10 gap changes by −6 meV when squeezed and by +7 meV when stretched, so dE/d ln V is 0.31 eV and dE/dP is −19.8 meV per GPa.", "The least direct gap changes by −5 meV when squeezed and by +6 meV when stretched, so its dE/d ln V is 0.28 eV and its dE/dP is −17.4 meV per GPa.", "The integral of the spin density's size, which is 0.15 μB per atom, changes by +0.01% when squeezed and by −0.01% when stretched, so d ln m/d ln V is −0.01. The net moment doesn't change.", "A slope of under 1 eV in the volume is within the method's error, so even its sign is unsure.", "The remaining notes are on the crystal's structure and ground state.", "Its volume ends 7% smaller than in the measured structure from which it began. The calculation leaves out thermal and zero-point expansion.", "The magnetic order is undecided, since the lowest states are too close to rank with confidence."]}, "run_times": {"this_property": ["r²SCAN+U+rVV10 relaxation in a fixed cell, 11 runs (21 atoms, 144 k-points, spin-polarised): from 29 s (1 step) to 3.8 min (7 steps) on 16 vCPUs (AMD EPYC), summing to 21 min.", "r²SCAN+U+rVV10 single point with band energies, 3 runs (21 atoms, 144 k-points, bands at 87 k-points, spin-polarised): 38 to 47 s each on 16 vCPUs (AMD EPYC), summing to 2.1 min.", "Together these used 6.1 vCPU-hours."]}}